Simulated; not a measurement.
{"formula": "KYSnBr6", "space_group": "P-31c", "property": "Mössbauer parameters", "of": {"nucleus": "119Sn"}, "method": {"name": "r²SCAN+rVV10", "program": "dft", "known_error": "In our tests its isomer shifts missed 27 measured ones by 0.12 mm/s on average, and its splittings were typically a quarter off, and too large for tin(II)."}, "notes": ["The parameters are for atoms at rest. Velocities are for the γ ray of 23.87 keV. The splitting has the sign of eQVzz, for the excited level's tabulated quadrupole moment Q of −132 mb (Stone, IAEA, INDC(NDS)-0833, 2021).", "The isomer shift is against CaSnO₃ or SnO₂, from the density at the nucleus by a straight line that is fitted to the measured shifts of 27 sites. How well it ranks similar crystals hasn't been tested.", "Spin–orbit coupling is left out, which can move the gradients at and beside Sn. In our tests it moved some heavy elements' by next to nothing, and Bi's in Bi₂Se₃ by over half.", "The remaining notes are on the crystal's structure and ground state.", "The gap of a halide in r²SCAN+rVV10 is typically 25 to 35% too narrow, by our tests.", "With spin–orbit coupling a gap in r²SCAN+rVV10 is usually too narrow, so it needn't be nearer the real one than the gap without."], "structure": {"cell": {"a": 7.472, "c": 13.445}, "sites": [["K", "2b", 0, 0, 0], ["Y", "2c", "1/3", "2/3", 0.25], ["Sn", "2d", "2/3", "1/3", 0.25], ["Br", "12i", 0.0174, 0.3733, 0.1296]], "relaxed_in": "r²SCAN+rVV10", "starting_structure": "a calculated one from the Alexandria database"}, "values": {"sites": {"Sn": {"isomer_shift_mm_per_s": 4.24, "quadrupole_splitting_mm_per_s": -0.07, "Vzz_1e21_V_per_m2": 0.88, "asymmetry": 0, "Vzz_axis": "along c"}}}, "ground_state": {"method": "r²SCAN+rVV10", "program": "dft", "energy_above_hull_meV_per_atom": 26, "magnetic_order": "none"}, "notes_on_the_results": {"notes": ["By Löwdin's projections, Sn's valence shell holds 1.97 s and 1.41 p electrons, of which the p orbital along the axis of Vzz holds 0.46 electrons, and the two across it 0.48 each on average. These counts move charge from anions to cations, so they compare only between sites with like neighbours, and to about 0.03 electron. In our tests an imbalance of under 0.2 electron followed the gradient poorly. In a few test crystals an s electron was worth about +3.6 mm/s of shift, and a p electron −0.4."]}, "run_times": {"this_property": ["r²SCAN+rVV10 single point with electric field gradients (18 atoms, 75 k-points): 10 s on 16 vCPUs (AMD EPYC).", "r²SCAN+rVV10 single point (18 atoms, 75 k-points): 15 s on 16 vCPUs (AMD EPYC).", "Together these used 6.7 vCPU-minutes."]}}